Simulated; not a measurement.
{"reaction": "La(iPrCp)3 + NH3 → La(iPrCp)2(NH2) + iPrCpH", "what": "Exchange of iPrCp in tris(isopropylcyclopentadienyl)lanthanum with NH3, in the gas", "ligands": {"iPrCp": "isopropylcyclopentadienyl", "NH2": "amido"}, "about": "Each species is calculated as one uncharged molecule in vacuum, in its lowest form found, whatever its form in a real solid, liquid or vapour. Molecules are chosen to fill series, and some have never been made.", "series": ["Exchange of X in LaX3 with NH3, in the gas", "Exchange of iPrCp in La(iPrCp)3 with a co-reactant, in the gas"], "method": {"program": "The DFT code, in Gaussian basis sets, with all electrons and scalar relativity (X2C).", "structures": "Shapes, conformers and spins were searched with the learned potential OrbMol-v2. The lowest few of each spin were then relaxed in PBE0-D3(BJ), which also gave the harmonic vibrations. That used x2c-TZVPPall on C and H, and the energies' basis on other atoms.", "energies": "Single points on those structures, each with a search for lower electronic states, in x2c-TZVPPall (quadruple zeta from K on) with added diffuse functions, and with no counterpoise correction. Open shells are unrestricted, and so is a singlet where that lowers it. Each species has the spin that is lowest in ωB97M-V, which is the main method. ωB97M(2) is a double hybrid.", "thermal_terms": "An ideal gas at 1 bar, of rigid rotors with PBE0-D3(BJ)'s unscaled harmonic vibrations. The entropy of modes under about 100 cm⁻¹ is damped by Grimme's formula. Only one conformer counts, so entropies and free energies of floppy molecules are rough. All the methods share these terms, and the spin–orbit shift.", "charges_and_bond_orders": "Intrinsic charges and spin populations come from the DFT code's own form of intrinsic atomic orbitals, and bond orders are Wiberg–Mayer indices in similar orbitals.", "spin_orbit_coupling": "Its shift is that of self-consistent two-component PBE0, in a triple-zeta basis with spin–orbit core potentials on heavy atoms. A light degenerate radical has its first-order lowering instead, and a free F, Cl or Br atom has its hydride's shift plus that lowering (an atom's from the DFT code's built-in PBE atom)."}, "check_against_measurements": "This reaction counts as unchecked, as the check had too few cases like it. On 30 measured exchange enthalpies (nearly all the mean, per ligand, of replacing all of a centre's halides, methyls or hydrides with HF or water), ωB97M-V is off by a mean of 5 kJ/mol (11%), and passes the marks that were set beforehand.", "check_of_the_search": "Of 139 random reactions that were searched again, with 2.5 times the effort and other random starts, 0 of 263 species and 2 of 32 saddles came out over 4 kJ/mol lower. The largest fall in a barrier was 41 kJ/mol (13%). The reaction enthalpies moved by a mean of 0.1 kJ/mol (0.04%). That leaves out 1 whose repeat hadn't ended.", "products_less_reactants": {"enthalpy_at_298_K_kJ_per_mol": {"ωB97M-V": 134.7, "PBE0-D3(BJ)": 128.5, "r²SCAN-D4": 123.7, "ωB97M(2)": 136.9}, "agreement": "The 4 values agree on its sign. They span 13 kJ/mol, or 10% of ωB97M-V's.", "its_parts_kJ_per_mol": {"ωB97M-V electronic energy": 141.7, "spin–orbit shift": -0.1, "PBE0-D3(BJ) zero-point energy": -4.6, "heating to 298 K": -2.2}, "PBE0-D3(BJ)_entropy_at_298_K_J_per_mol_K": 74, "ωB97M-V_Gibbs_energy_at_1_bar_kJ_per_mol": {"298 K": 113, "500 K": 97, "700 K": 81}, "D3(BJ)_dispersion's_part_of_PBE0's_value_kJ_per_mol": 29.8}, "barrier": {"path": "One step, in the reactant's spin, in which one molecule of the co-reactant binds to the centre, and passes a hydrogen to the leaving ligand's donor atom. No other mechanism was searched, and one may be faster. Any complex of the two reactants isn't calculated here. Where a Lewis acid meets a base such as NH3 or H2O, the barrier from their complex can be higher by 100 kJ/mol or more.", "search": "It's the lowest found in 48 tries with the learned potential OrbMol-v2, refined in PBE0-D3(BJ). Only the potential's own saddle, which lies close by, was followed downhill to both sides.", "check_against_measurements": "This kind of step is unchecked, as the check had no such case. A check on 9 measured activation energies (of β-hydride elimination from alkyls of B, Al and Ga, and of the decay of SiH4, Si2H6 and GeH4) missed its marks, as only 5 gave a saddle in PBE0. With ωB97M-V added for such saddles, 9 of the same cases give one, and ωB97M-V is off by a mean of 10 kJ/mol (6.3%), and most on Si2H6, whose saddle lies under its products. Its changes between like molecules are 83% off, and too few are clear for a verdict.", "notes": ["In enthalpy the saddle lies below the separate products, so parting those takes more than this barrier."], "from_the_separate_reactants_to_the_saddle_without_tunnelling": {"enthalpy_at_298_K_kJ_per_mol": {"ωB97M-V": 96.3, "PBE0-D3(BJ)": 84.5, "r²SCAN-D4": 73.1, "ωB97M(2)": 96.8}, "agreement": "The 4 values agree on its sign. They span 24 kJ/mol, or 25% of ωB97M-V's.", "its_parts_kJ_per_mol": {"ωB97M-V electronic energy": 107.5, "spin–orbit shift": -0.1, "PBE0-D3(BJ) zero-point energy": -7.8, "heating to 298 K": -3.3}, "PBE0-D3(BJ)_entropy_at_298_K_J_per_mol_K": -149, "ωB97M-V_Gibbs_energy_at_1_bar_kJ_per_mol": {"298 K": 141, "500 K": 172, "700 K": 202}, "D3(BJ)_dispersion's_part_of_PBE0's_value_kJ_per_mol": -9.7}, "saddle_in_PBE0-D3(BJ)": {"imaginary_wavenumber_cm⁻¹": 542, "breaking": [{"bond": "N–H", "length_Å": 1.642, "order": 0.23}, {"bond": "La–C", "length_Å": 3.127, "order": 0.05}], "forming": [{"bond": "C–H", "length_Å": 1.243, "order": 0.58}, {"bond": "La–N", "length_Å": 2.398, "order": 0.67}], "moving_hydrogen's_intrinsic_charge_e": 0.24, "centre's_intrinsic_charge_e": 1.12, "atoms_Å": "La 0.000 0.000 0.000; C -0.370 1.563 2.303; C -1.022 0.346 2.600; C -2.496 0.163 2.825; C -2.812 0.115 4.318; C -3.045 -1.074 2.124; C -0.017 -0.636 2.746; C 1.237 -0.029 2.538; C 1.017 1.333 2.260; H -0.863 2.511 2.142; H -3.002 1.039 2.406; H -2.334 -0.751 4.782; H -2.441 1.008 4.823; H -3.889 0.042 4.491; H -2.561 -1.981 2.496; H -4.118 -1.180 2.296; H -2.892 -1.028 1.041; H -0.180 -1.673 3.001; H 2.197 -0.520 2.591; H 1.777 2.070 2.046; C 1.561 -2.461 -1.132; C 1.141 -2.986 0.172; C 2.059 -3.378 1.291; C 2.094 -4.901 1.429; C 3.467 -2.828 1.120; C -0.229 -3.076 0.166; C -0.723 -2.716 -1.138; C 0.339 -2.381 -1.930; H 2.460 -2.870 -1.594; H 1.644 -2.974 2.220; H 2.736 -5.195 2.263; H 1.097 -5.307 1.603; H 2.489 -5.360 0.519; H 3.467 -1.746 0.982; H 4.075 -3.062 1.996; H 3.959 -3.272 0.252; H -0.844 -3.389 0.999; H -1.765 -2.698 -1.428; H 0.295 -2.060 -2.960; C -0.921 2.401 -1.097; C -0.486 1.705 -2.249; C 0.631 2.138 -3.155; C 0.212 3.363 -3.967; C 1.098 1.027 -4.085; C -1.366 0.622 -2.433; C -2.343 0.655 -1.415; C -2.074 1.765 -0.596; H -0.459 3.290 -0.690; H 1.477 2.434 -2.524; H -0.634 3.119 -4.614; H 1.033 3.716 -4.595; H -0.096 4.180 -3.313; H 1.413 0.139 -3.532; H 0.298 0.729 -4.767; H 1.940 1.362 -4.694; H -1.319 -0.103 -3.232; H -3.171 -0.032 -1.307; H -2.647 2.075 0.265; N 2.262 0.299 -0.738; H 1.982 -1.304 -0.959; H 3.020 0.466 -0.087; H 2.579 0.630 -1.640"}}, "rates": {"method": "Transition-state theory for this one path, with no tunnelling or recrossing, for a free precursor molecule in 100 Pa of the co-reactant. It's capped where the step or its reverse would outrun the collisions of hard spheres 5 Å across. Where the two bind by over about 90 kJ/mol, most of the precursor can be held as their complex, and reacts more slowly than this. It's the forward rate alone, in the high-pressure limit, so a small molecule at a reactor's pressure can be far slower, and a surface far faster. The rates aren't checked against measurements, and an error of 10 kJ/mol changes one 8-fold at 300 °C. The methods share their entropies, whose error can be tenfold too, and isn't in the spread.", "200 °C": {"log10_of_the_rate_per_s": {"ωB97M-V": -8.5, "PBE0-D3(BJ)": -7.2, "r²SCAN-D4": -5.9, "ωB97M(2)": -8.6}, "spread_across_methods_in_powers_of_ten": 2.6, "in_ωB97M-V": {"set_by": "the saddle", "ΔH_kJ_per_mol": 97, "log10_of_the_prefactor_of_exp(−ΔH/RT)_per_s": 2.3}}, "300 °C": {"log10_of_the_rate_per_s": {"ωB97M-V": -6.6, "PBE0-D3(BJ)": -5.5, "r²SCAN-D4": -4.5, "ωB97M(2)": -6.6}, "spread_across_methods_in_powers_of_ten": 2.2, "in_ωB97M-V": {"set_by": "the saddle", "ΔH_kJ_per_mol": 99, "log10_of_the_prefactor_of_exp(−ΔH/RT)_per_s": 2.4}}, "400 °C": {"log10_of_the_rate_per_s": {"ωB97M-V": -5.2, "PBE0-D3(BJ)": -4.3, "r²SCAN-D4": -3.4, "ωB97M(2)": -5.2}, "spread_across_methods_in_powers_of_ten": 1.8, "in_ωB97M-V": {"set_by": "the saddle", "ΔH_kJ_per_mol": 100, "log10_of_the_prefactor_of_exp(−ΔH/RT)_per_s": 2.5}}}, "species": [{"species": "La(iPrCp)3", "name": "tris(isopropylcyclopentadienyl)lanthanum", "formula": "C24H33La", "spin": "singlet", "starts_relaxed": {"by the learned potential": 48, "by DFT, until clearly higher": 2}, "in_PBE0-D3(BJ)": {"bonds_to_the_centre": [{"ligand": "iPrCp", "count": 2, "binds": "by 5 of its 5 possible donor atoms", "distances_Å": {"La–C": [2.804, 2.811, 2.815, 2.819, 2.827]}, "sum_of_those_bonds'_orders": 1.04, "ligand's_intrinsic_charge_e": -0.35}, {"ligand": "iPrCp", "count": 1, "binds": "by 5 of its 5 possible donor atoms", "distances_Å": {"La–C": [2.791, 2.793, 2.83, 2.839, 2.87]}, "sum_of_those_bonds'_orders": 1.04, "ligand's_intrinsic_charge_e": -0.37}], "angles_degrees": {"iPrCp–La–iPrCp": [119, 120]}, "centre's_charge_e": {"intrinsic": 1.09, "Bader": 1.86}, "dipole_moment_D": 1.25, "highest_filled_level_eV": -5.75, "orbital_gap_eV": 4.95, "zero_point_energy_kJ_per_mol": 1322.6, "entropy_at_298_K_J_per_mol_K": 730, "strongest_harmonic_infrared_bands_[cm⁻¹,km/mol]": [[779, 399], [3039, 95], [3110, 68], [3118, 160], [3131, 53]], "atoms_Å": "La 0.000 0.000 0.000; C -0.233 2.168 1.763; C 0.339 1.145 2.553; C -0.385 0.378 3.626; C 0.561 -0.342 4.573; C -1.363 -0.612 2.997; C 1.654 0.945 2.089; C 1.887 1.827 1.014; C 0.720 2.591 0.819; H -1.232 2.565 1.879; H -0.970 1.097 4.210; H 1.137 -1.105 4.043; H 1.267 0.352 5.031; H 0.007 -0.844 5.369; H -0.816 -1.389 2.447; H -1.959 -1.138 3.747; H -2.064 -0.113 2.320; H 2.366 0.237 2.485; H 2.814 1.929 0.469; H 0.587 3.375 0.088; C 1.666 -2.163 0.745; C 0.525 -2.813 0.221; C -0.365 -3.755 0.982; C -1.835 -3.629 0.605; C 0.111 -5.195 0.793; C 0.492 -2.543 -1.163; C 1.601 -1.736 -1.487; C 2.333 -1.506 -0.305; H 1.984 -2.200 1.777; H -0.265 -3.517 2.047; H -2.445 -4.325 1.183; H -2.220 -2.622 0.782; H -1.986 -3.858 -0.453; H 1.157 -5.301 1.081; H -0.486 -5.887 1.393; H 0.023 -5.489 -0.256; H -0.249 -2.900 -1.862; H 1.857 -1.376 -2.474; H 3.243 -0.929 -0.220; C -2.025 1.684 -1.046; C -1.180 1.402 -2.137; C -0.320 2.391 -2.873; C -0.901 2.701 -4.250; C 1.125 1.920 -2.995; C -1.349 0.033 -2.453; C -2.282 -0.519 -1.559; C -2.695 0.502 -0.678; H -2.129 2.650 -0.574; H -0.325 3.319 -2.290; H -0.909 1.802 -4.872; H -0.309 3.462 -4.764; H -1.928 3.058 -4.169; H 1.588 1.769 -2.014; H 1.184 0.979 -3.546; H 1.736 2.654 -3.525; H -0.856 -0.499 -3.254; H -2.629 -1.542 -1.554; H -3.428 0.405 0.111"}}, {"species": "NH3", "name": "ammonia", "formula": "H3N", "smiles": "N", "spin": "singlet"}, {"species": "La(iPrCp)2(NH2)", "name": "amidobis(isopropylcyclopentadienyl)lanthanum", "formula": "C16H24LaN", "spin": "singlet", "starts_relaxed": {"by the learned potential": 40, "by DFT, until clearly higher": 3}, "in_PBE0-D3(BJ)": {"bonds_to_the_centre": [{"ligand": "iPrCp", "count": 2, "binds": "by 5 of its 5 possible donor atoms", "distances_Å": {"La–C": [2.8, 2.805, 2.81, 2.827, 2.827]}, "sum_of_those_bonds'_orders": 1.0, "ligand's_intrinsic_charge_e": -0.38}, {"ligand": "NH2", "count": 1, "distances_Å": {"La–N": 2.285}, "bond_order": 1.02, "relaxed_force_constant_N_per_m": 177, "ligand's_intrinsic_charge_e": -0.38}], "angles_degrees": {"N–La–iPrCp": [112], "iPrCp–La–iPrCp": [136]}, "centre's_charge_e": {"intrinsic": 1.13, "Bader": 1.95}, "dipole_moment_D": 0.12, "highest_filled_level_eV": -6.01, "orbital_gap_eV": 5.63, "zero_point_energy_kJ_per_mol": 942.4, "entropy_at_298_K_J_per_mol_K": 626, "strongest_harmonic_infrared_bands_[cm⁻¹,km/mol]": [[471, 100], [486, 125], [781, 251], [3102, 62], [3116, 86]], "atoms_Å": "La 0.000 0.000 0.000; C -0.880 2.281 1.375; C 0.005 1.639 2.270; C 1.400 2.100 2.595; C 2.379 1.664 1.503; C 1.874 1.612 3.955; C -0.626 0.452 2.702; C -1.885 0.363 2.075; C -2.044 1.496 1.255; H -0.696 3.225 0.879; H 1.389 3.195 2.609; H 3.391 2.029 1.693; H 2.087 2.054 0.520; H 2.449 0.568 1.456; H 1.951 0.522 3.972; H 2.862 2.013 4.188; H 1.185 1.913 4.744; H -0.219 -0.265 3.400; H -2.613 -0.422 2.227; H -2.918 1.742 0.668; C 0.633 -0.738 -2.637; C -0.695 -0.263 -2.698; C -1.923 -1.121 -2.850; C -2.419 -1.596 -1.483; C -3.038 -0.414 -3.605; C -0.652 1.131 -2.482; C 0.692 1.510 -2.282; C 1.487 0.352 -2.380; H 0.937 -1.768 -2.769; H -1.631 -2.009 -3.419; H -2.742 -0.745 -0.868; H -1.650 -2.165 -0.945; H -3.285 -2.256 -1.570; H -2.695 -0.074 -4.583; H -3.391 0.460 -3.053; H -3.892 -1.079 -3.750; H -1.500 1.802 -2.479; H 1.049 2.518 -2.129; H 2.564 0.309 -2.302; N 0.968 -1.959 0.668; H 1.512 -2.592 0.093; H 0.945 -2.373 1.593"}}, {"species": "iPrCpH", "name": "1-isopropylcyclopentadiene", "formula": "C8H12", "smiles": "CC(C)C1=CC=CC1", "spin": "singlet"}], "run_times": ["search over shapes, conformers and spins, with the learned potential OrbMol-v2, 4 runs (4 to 58 atoms): 11 to 991 s each on 4 vCPUs (AMD EPYC).", "PBE0-D3(BJ) relaxations and vibrations, in the DFT code (58 atoms): 1,381 s on 32 vCPUs (AMD EPYC).", "single points in four functionals, with PBE0's charges and bond orders, in the DFT code, 2 runs (58 to 62 atoms): 536 to 869 s each on 32 vCPUs (AMD EPYC).", "PBE0-D3(BJ) relaxations and vibrations, in the DFT code (4 atoms): 7 s on 4 vCPUs (AMD EPYC).", "single points in four functionals, with PBE0's charges and bond orders, in the DFT code (4 atoms): 15 s on 4 vCPUs (AMD EPYC).", "PBE0-D3(BJ) relaxations and vibrations, in the DFT code (42 atoms): 1,407 s on 16 vCPUs (AMD EPYC).", "single points in four functionals, with PBE0's charges and bond orders, in the DFT code (42 atoms): 554 s on 16 vCPUs (AMD EPYC).", "PBE0-D3(BJ) relaxations and vibrations, in the DFT code (20 atoms): 41 s on 8 vCPUs (AMD EPYC).", "single points in four functionals, with PBE0's charges and bond orders, in the DFT code (20 atoms): 46 s on 8 vCPUs (AMD EPYC).", "PBE0 single points without and with spin–orbit coupling, in the DFT code, 2 runs (58 to 62 atoms): 45 to 77 s each on 32 vCPUs (AMD EPYC).", "PBE0 single points without and with spin–orbit coupling, in the DFT code (4 atoms): 3 s on 4 vCPUs (AMD EPYC).", "PBE0 single points without and with spin–orbit coupling, in the DFT code (42 atoms): 62 s on 16 vCPUs (AMD EPYC).", "PBE0 single points without and with spin–orbit coupling, in the DFT code (20 atoms): 9 s on 8 vCPUs (AMD EPYC).", "search for the saddle point, with the learned potential OrbMol-v2 (62 atoms): 5,507 s on 4 vCPUs (AMD EPYC).", "PBE0-D3(BJ) saddle search and vibrations, in the DFT code (62 atoms): 992 s on 32 vCPUs (AMD EPYC)."]}